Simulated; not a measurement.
{"formula": "MgZn2MoN4", "space_group": "I-42m", "property": "electric field gradients and quadrupole couplings", "method": {"name": "r²SCAN", "program": "dft", "known_error": "In our tests on 74 crystals, 83 quadrupole couplings of various elements lay typically 10% from the measured ones, and within 25% four times in five, though small ones can be far off."}, "notes": ["The gradients are for atoms at rest. Vzz is the tensor's principal value of largest size. A coupling is the size of eQVzz/h, for the isotope's tabulated quadrupole moment Q (Stone, IAEA, INDC(NDS)-0833, 2021).", "The remaining notes are on the crystal's structure and ground state.", "The gap in r²SCAN is typically 20 to 30% too narrow, by our tests."], "values": {"sites": {"Mg": {"Vzz_1e21_V_per_m2": 1.29, "asymmetry": 0.0, "isotope": "25Mg", "quadrupole_coupling_size_MHz": 6.21, "highest_NQR_line_MHz": 1.86}, "Zn": {"Vzz_1e21_V_per_m2": -0.23, "asymmetry": 0.0, "isotope": "67Zn", "quadrupole_coupling_size_MHz": 0.679, "highest_NQR_line_MHz": 0.204}, "Mo": {"Vzz_1e21_V_per_m2": -1.19, "asymmetry": 0.0, "isotope": "95Mo", "quadrupole_coupling_size_MHz": 0.634, "highest_NQR_line_MHz": 0.19}, "N": {"Vzz_1e21_V_per_m2": -1.7, "asymmetry": 0.79, "Vzz_axis": "at 45° to its shortest bond (to Mo)", "isotope": "14N", "quadrupole_coupling_size_MHz": 0.838, "highest_NQR_line_MHz": 0.794}}}, "structure": {"cell": {"a": 4.69, "c": 8.945}, "sites": [["Mg", "2a", 0, 0, 0], ["Zn", "4d", 0, 0.5, 0.25], ["Mo", "2b", 0, 0, 0.5], ["N", "8i", 0.23, 0.23, 0.3803]], "relaxed_in": "r²SCAN", "starting_structure": "a calculated one from the Alexandria database"}, "ground_state": {"method": "r²SCAN", "program": "dft", "energy_above_hull_meV_per_atom": 12, "magnetic_order": "none"}, "notes_on_the_results": {"notes": ["By Löwdin's projections, N's p orbital along the axis of Vzz holds 1.53 electrons, and the two across it 1.51 each on average. These counts move charge from anions to cations, so they compare only between sites with like neighbours, and to about 0.03 electron. In our tests an imbalance of under 0.2 electron followed the gradient poorly."]}, "run_times": {"this_property": ["r²SCAN single point with electric field gradients (8 atoms, 432 k-points): 12 s on 4 vCPUs (AMD EPYC).", "r²SCAN single point (8 atoms, 432 k-points): 11 s on 4 vCPUs (AMD EPYC).", "Together these used 92 vCPU-seconds."]}}